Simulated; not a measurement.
{"formula": "TiPd4Zn3", "space_group": "Pmma", "property": "electric field gradients and quadrupole couplings", "method": {"name": "r²SCAN", "program": "our DFT code", "known_error": "In our tests on 74 crystals, 83 quadrupole couplings of various elements lay typically 10% from the measured ones, and within 25% four times in five, though small ones can be far off."}, "notes": ["The gradients are for atoms at rest. Vzz is the tensor's principal value of largest size. A coupling is the size of eQVzz/h, for the isotope's tabulated quadrupole moment Q (Stone, IAEA, INDC(NDS)-0833, 2021). A site's number counts its element's sites in the structure's order."], "caution": "Some of these results are doubtful; see the notes after them.", "structure": {"cell": {"a": 8.903, "b": 5.7, "c": 4.514}, "sites": [["Ti", "2a", 0, 0, 0], ["Pd", "4h", 0, 0.2528, 0.5], ["Pd", "4k", 0.25, 0.2536, 0.0802], ["Zn", "2b", 0, 0.5, 0], ["Zn", "2e", 0.25, 0, 0.5757], ["Zn", "2f", 0.25, 0.5, 0.5787]], "relaxed_in": "r²SCAN", "starting_structure": "a guess, made by putting other elements into a known structure and scaling its cell"}, "values": {"sites": {"Ti": {"Vzz_1e21_V_per_m2": -1.43, "asymmetry": 0.76, "isotope": "49Ti", "quadrupole_coupling_size_MHz": 8.51, "highest_NQR_line_MHz": 1.71}, "Pd1": {"Vzz_1e21_V_per_m2": 7.01, "asymmetry": 0.15, "isotope": "105Pd", "quadrupole_coupling_size_MHz": 112, "highest_NQR_line_MHz": 33.4}, "Pd2": {"Vzz_1e21_V_per_m2": 4.09, "asymmetry": 0.17, "isotope": "105Pd", "quadrupole_coupling_size_MHz": 65.2, "highest_NQR_line_MHz": 19.5}, "Zn1": {"Vzz_1e21_V_per_m2": -2.33, "asymmetry": 0.09, "Vzz_axis": "at 45° to its shortest bond (to Pd)", "isotope": "67Zn", "quadrupole_coupling_size_MHz": 6.89, "highest_NQR_line_MHz": 2.06}, "Zn2": {"Vzz_1e21_V_per_m2": 2.46, "asymmetry": 0.18, "Vzz_axis": "along b (towards a neighbouring Zn)", "isotope": "67Zn", "quadrupole_coupling_size_MHz": 7.27, "highest_NQR_line_MHz": 2.17}, "Zn3": {"Vzz_1e21_V_per_m2": 1.36, "asymmetry": 0.42, "Vzz_axis": "along b (towards a neighbouring Zn)", "isotope": "67Zn", "quadrupole_coupling_size_MHz": 4.03, "highest_NQR_line_MHz": 1.17}}}, "ground_state": {"method": "r²SCAN", "program": "our DFT code", "energy_above_hull_meV_per_atom": 20, "magnetic_order": "none"}, "notes_on_the_results": {"notes": ["The gradient at Pd1 and Pd2 is what is left of large parts that cancel. In our repeats of gradients over 0.3 × 10²¹ V/m² that passed our other checks, our DFT code's and VASP's sizes differed by over a quarter at 3 of 36 sites of Pd and 12 of 55 of Pt.", "At Ti, Pd1 and Pd2, a coarser mesh of k-points may change the gradient by up to a quarter, or by 0.04 × 10²¹ V/m² where it is small.", "The remaining notes are on the crystal's structure and ground state.", "Another structure of this formula, one from Alexandria in space group I4/mmm, lies 13 meV per atom below the crystal."]}, "run_times": {"this_property": ["Our DFT code, r²SCAN single point with electric field gradients, 2 runs (16 atoms): 10 s (378 k-points) and 35 s (800 k-points) on 16 vCPUs."]}}